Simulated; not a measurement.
{"formula": "YCrNpO6", "space_group": "P-31c", "property": "magnetic ordering temperature, exchange couplings and magnons", "method": {"name": "r²SCAN+U (U = 1 eV on Cr and 1 eV on Np) fit to collinear orders' energies, with a classical Monte Carlo", "program": "The DFT code and UppASD 6.0.2", "known_error": "On oxides and fluorides with a U it was mostly too low, and came within a quarter of the measured ordering temperature for 7 of 9 in our first test but only 1 of 11 in a second, where it gave 0.1 to 2 times the measured one, and it was far too high for a ferromagnetic iodide."}, "notes": ["These values belong to the calculated collinear order, which may well not be the real one, and another order would have others.", "The couplings are from the energies of collinear orders, with the relaxed crystal held. 15 runs were made, in cells of up to 36 atoms. The k-meshes have 24 to 48 points.", "The Curie–Weiss temperature is much rougher than an ordering temperature, and can have the wrong sign where couplings compete.", "With a U the couplings and magnons may still be too strong. Classical spins order too low, which can hide that in the temperature.", "The remaining notes are on the crystal's structure and ground state.", "The ground state's moments on neptunium are the spins alone, without the orbital moments that spin–orbit coupling brings. The real moments on neptunium, and their order, may be quite different, or they may vanish.", "In our tests on oxides, the gap in r²SCAN with a U missed measured ones by 0.5 eV on average, and was about as often too wide as too narrow.", "With spin–orbit coupling a gap in r²SCAN+U is usually too narrow, so it needn't be nearer the real one than the gap without.", "r²SCAN+U can choose the wrong magnetic order, or give one to a crystal that really has none."], "caution": "Some of these results are doubtful; see the notes after them.", "structure": {"cell": {"a": 5.282, "c": 9.726}, "sites": [["Y", "2b", 0, 0, 0], ["Cr", "2c", "1/3", "2/3", 0.25], ["Np", "2d", "2/3", "1/3", 0.25], ["O", "12i", 0.0118, 0.3579, 0.1383]], "relaxed_in": "r²SCAN+U (U = 1 eV on Cr and 1 eV on Np)", "starting_structure": "a calculated one from the Alexandria database"}, "values": {"curie_temperature_K": null}, "ground_state": {"method": "r²SCAN+U", "program": "dft", "energy_above_hull_meV_per_atom": 35, "magnetic_order": "ferromagnetic", "kind_of_order_is_decided_in_this_method": false}, "notes_on_the_results": {"notes": ["Because of the f moments of Np, none of the figures below is given as a value.", "They are fitted to E = −Σ J e·e over pairs of unit vectors, so a positive J favours parallel spins. There are 8 couplings, out to 7.2 Å, which take in those of longer bonds. Of the couplings, 4 are too small to tell from none, and taken as none. The fit has no separate term for one bond within that reach, at 7.18 Å, so its coupling is either missing or taken in by others. The fit misses the energies by 0.15 meV per spin, where those energies span 41 meV per spin. The spins are Cr 3.0 and Np 1.0 μB, by the orders' net moments. Spin–orbit coupling is left out, and the functional describes the f moments of Np badly, so what follows may be far from the truth.", "The chief couplings in meV, each with the first atom's number of such neighbours: Cr–Np +13.2 (3 at 3.05 Å), +0.11 (3 at 6.10 Å), +0.10 (6 at 7.18 Å); Cr–Cr −0.21 (6 at 5.28 Å).", "All of one atom's couplings add up to: Cr +39.4, Np +40.6 meV.", "In the model this order is stable against every small turn, so no spiral, canting or other order lies lower.", "In a classical Monte Carlo (UppASD) it orders at 72 K, against 155 K in mean field. The Curie–Weiss temperature is +90 K for these classical spins.", "Magnons, by UppASD's linear spin-wave theory without anisotropy: their band is 108 meV wide, and the stiffness D of ħω = Dq² is 40 meV Å², the geometric mean of three principal values that run from 6.9 to 95. That is an exchange stiffness A of 0.54 pJ/m.", "With the same couplings, quantum spins that all had one S would have mean-field and Curie–Weiss temperatures (S + 1)/S times as large as these classical ones. But the model's moments differ in size, and if the real spins do too, no such factor holds.", "The remaining notes are on the crystal's structure and ground state.", "The magnetic order is undecided, since the lowest states are too close to rank with confidence.", "The gap depends on the order: in r²SCAN+U and on the same k-points, another state, with opposed spins and no net moment, has a gap that is 0.12 eV wider."]}, "run_times": {"this_property": ["r²SCAN+U single point, 6 runs (18 atoms, 48 k-points, spin-polarised): 52 to 80 s each on 4 vCPUs (Intel Xeon), summing to 6.6 min.", "r²SCAN+U single point, 9 runs (36 atoms, 24 k-points, spin-polarised): 15 s to 1.8 min each on 16 vCPUs, summing to 6.9 min.", "UppASD, classical Heisenberg Monte Carlo temperature scan with the model's ground state and spin waves (4 spins and 30 couplings per cell, supercells of some thousands of spins): 50 s on 16 vCPUs (AMD EPYC).", "Together these used 2.5 vCPU-hours."]}}